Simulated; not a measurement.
{"formula": "Zr4Ti3Co2", "space_group": "C2/m", "property": "Bader charges", "method": {"name": "r²SCAN, with Bader's analysis of the density", "program": "our DFT code", "known_error": "In our tests on over 100 crystals, our DFT code's and VASP's mean charges of an element differed by 0.01 e in the median, and by about 0.3 e at most, in perchlorates, where our DFT code's match a calculation with all the electrons."}, "notes": ["Sites are numbered by element in the order of the structure's list, and are given only where an element's atoms differ by 0.05 e or more.", "A Bader charge is not an oxidation state: in a salt it's usually smaller, and in an alloy it also counts how the atoms share the space.", "Our own script averages the atoms' charges, and gives any maximum of the density on a bond between two like atoms of a non-metal or metalloid to those atoms.", "Electrons between the atoms, as in an electride, count as an atom's unless the density has a maximum there.", "The remaining notes are on the crystal's structure and ground state.", "r²SCAN puts the magnetic metals Cr, Fe and Co too low in energy beside many of their compounds, so one that has been made can seem unstable, most of all where that element is among its competing phases."], "structure": {"cell": {"a": 15.821, "b": 3.093, "c": 7.658, "beta": 116.64}, "sites": [["Zr", "4i", 0.2379, 0, 0.1792], ["Zr", "4i", 0.3912, 0, 0.6242], ["Ti", "2a", 0, 0, 0], ["Ti", "4i", 0.074, 0, 0.695], ["Co", "4i", 0.3932, 0, 0.0472]], "relaxed_in": "r²SCAN", "starting_structure": "a calculated one from the Alexandria database"}, "values": {"mean_charges_e": {"Zr": 0.48, "Ti": 0.7, "Co": -2.02}, "charges_of_unlike_sites_e": {"Zr1": 0.69, "Zr2": 0.27, "Ti1": 1.0, "Ti2": 0.55}, "mean_basin_volumes_Å3": {"Zr": 21.4, "Ti": 14.0, "Co": 20.0}}, "ground_state": {"method": "r²SCAN", "program": "our DFT code", "energy_above_hull_meV_per_atom": 101, "magnetic_order": "none"}, "run_times": {"this_property": ["Our DFT code, r²SCAN single point with Bader charges (9 atoms, 648 k-points): 22 s on 16 vCPUs (AMD EPYC)."]}}